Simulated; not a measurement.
{"formula": "PuSe2I2", "space_group": "P-1", "property": "electric field gradients and quadrupole couplings", "method": {"name": "r²SCAN+rVV10", "program": "dft", "known_error": "In our tests on 74 crystals, none a known magnet or with a U, 83 quadrupole couplings lay typically 10% from the measured ones, but small ones can be far off, and in four salts with nearly degenerate d orbitals Fe's Mössbauer splittings were mostly 1.6 to 3 times too large."}, "notes": ["The gradients are for atoms at rest. Vzz is the tensor's principal value of largest size. A coupling is the size of eQVzz/h, for the isotope's tabulated quadrupole moment Q (Stone, IAEA, INDC(NDS)-0833, 2021). A site's number counts its element's sites in the structure's order.", "Spin–orbit coupling is left out, which can move the gradients at and beside Pu and I. In our tests it moved some heavy elements' by next to nothing, and Bi's in Bi₂Se₃ by over half.", "The gradients are those of the magnetic state, whose order, uneven filling of the orbitals or slight distortion can give a site a gradient or an asymmetry that the structure's symmetry forbids. Where it makes a site's atoms differ, the largest is given. An NQR line leaves out the hyperfine field of that order, which would split it.", "The remaining notes are on the crystal's structure and ground state.", "A partly filled 5f shell has several states in r²SCAN, and a calculation can end in one that is up to 0.1 eV per atom above the lowest, with another gap and another ranking of the magnetic orders.", "r²SCAN puts the filled 5f levels of plutonium too high and the empty ones too low, so the real gap may be much wider than r²SCAN's, as it was by 1.5 to 2 eV in our tests of three dioxides.", "r²SCAN+rVV10 can choose the wrong magnetic order, or give one to a crystal that really has none."], "caution": "Some of these results are doubtful; see the notes after them.", "structure": {"cell": {"a": 7.63, "b": 7.654, "c": 7.866, "alpha": 86.72, "beta": 64.16, "gamma": 59.87}, "sites": [["Pu", "2i", 0.1483, 0.1409, 0.4975], ["Se", "2i", 0.1666, 0.9371, 0.1832], ["Se", "2i", 0.1873, 0.7671, 0.6314], ["I", "2i", 0.2833, 0.424, 0.2447], ["I", "2i", 0.3316, 0.2013, 0.7574]], "relaxed_in": "r²SCAN+rVV10", "starting_structure": "a calculated one from the Open Quantum Materials Database"}, "values": {"sites": {"Pu": {"Vzz_1e21_V_per_m2": null}, "Se1": {"Vzz_1e21_V_per_m2": 44.3, "asymmetry": 0.25}, "Se2": {"Vzz_1e21_V_per_m2": 43.8, "asymmetry": 0.01}, "I1": {"Vzz_1e21_V_per_m2": -15.9, "asymmetry": 0.76, "Vzz_axis": "at 89° to its shortest bond (to Pu)", "isotope": "127I", "quadrupole_coupling_size_MHz": 265, "highest_NQR_line_MHz": 73.0}, "I2": {"Vzz_1e21_V_per_m2": -12.6, "asymmetry": 0.98, "isotope": "127I", "quadrupole_coupling_size_MHz": 210, "highest_NQR_line_MHz": 55.7}}}, "ground_state": {"method": "r²SCAN+rVV10", "program": "dft", "energy_above_hull_meV_per_atom": 14, "magnetic_order": "antiferromagnetic"}, "notes_on_the_results": {"notes": ["In 10²¹ V/m², Vzz comes out as +10.6 (asymmetry 0.71) at Pu. That isn't given as a value, since the f shell may be partly filled, and this calculation can't be relied on for which of its orbitals are filled.", "By Löwdin's projections, I1's p orbital along the axis of Vzz holds 1.80 electrons, and the two across it 1.68 each on average; I2's p orbital along the axis of Vzz holds 1.78 electrons, and the two across it 1.68 each on average. These counts move charge from anions to cations, so they compare only between sites with like neighbours, and to about 0.03 electron. In our tests an imbalance of under 0.2 electron followed the gradient poorly.", "Where the asymmetry is near 1, Vzz's sign and axis say little.", "The remaining notes are on the crystal's structure and ground state.", "The ground state's moments on plutonium are the spins alone, without the orbital moments that spin–orbit coupling brings. The real moments on plutonium, and their order, may be quite different, or they may vanish.", "The ground state's band edges weren't searched for again with spin–orbit coupling, so its gap with that may be too wide."]}, "run_times": {"this_property": ["r²SCAN+rVV10 single point with electric field gradients (20 atoms, 72 k-points, spin-polarised): 4.1 min on 16 vCPUs (Intel Xeon).", "r²SCAN+rVV10 single point (20 atoms, 72 k-points, spin-polarised): 5.0 min on 16 vCPUs (Intel Xeon).", "Together these used 2.4 vCPU-hours."]}}